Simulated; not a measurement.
{"formula": "Pt4B", "space_group": "I4_1/amd", "property": "electric field gradients and quadrupole couplings", "method": {"name": "r²SCAN", "program": "dft", "known_error": "These runs use's own PAW data, which differ from the ground state's."}, "notes": ["The gradients are for atoms at rest. Vzz is the tensor's principal value of largest size. A coupling is the size of eQVzz/h, for the isotope's tabulated quadrupole moment Q (Stone, IAEA, INDC(NDS)-0833, 2021).", "Spin–orbit coupling is left out, which can move the gradients at and beside Pt. In our tests it moved some heavy elements' by next to nothing, and Bi's in Bi₂Se₃ by over half.", "We haven't compared a gradient at Pt with measurement, so the known error doesn't cover it."], "caution": "Some of these results are doubtful; see the notes after them.", "values": {"sites": {"Pt": {"Vzz_1e21_V_per_m2": 7.05, "asymmetry": 0.86, "Vzz_axis": "at 28° to its shortest bond (to B)"}, "B": {"Vzz_1e21_V_per_m2": 1.32, "asymmetry": 0.0, "isotope": "11B", "quadrupole_coupling_size_MHz": 1.3, "highest_NQR_line_MHz": 0.649}}}, "structure": {"origin_choice": 2, "cell": {"a": 7.164, "c": 5.54}, "sites": [["Pt", "16h", 0, 0.0171, 0.2477], ["B", "4a", 0, 0.75, 0.125]], "relaxed_in": "r²SCAN", "starting_structure": "a calculated one from the Alexandria database"}, "ground_state": {"method": "r²SCAN", "program": "dft", "energy_above_hull_meV_per_atom": 93, "magnetic_order": "none"}, "notes_on_the_results": {"notes": ["By Löwdin's projections in the DFT code, Pt's d orbitals hold 8.95 electrons, and dxy + dx²−y² − (dxz + dyz)/2 − dz² is +0.16, with z along the axis of Vzz. These counts move charge from anions to cations, so they compare only between sites with like neighbours, and to about 0.03 electron. A positive imbalance makes Vzz more positive, but uneven p orbitals, which aren't counted, often outweigh it.", "The gradient at Pt is what is left of large parts that cancel.", "At B, a coarser mesh of k-points may change the gradient by up to a quarter, or by 0.04 × 10²¹ V/m² where it is small.", "Where the asymmetry is near 1, Vzz's sign and axis say little.", "The remaining notes are on the crystal's structure and ground state.", "Another structure of this formula, one from our own calculations in space group Pmma, lies 77 meV per atom below the crystal."]}, "run_times": {"this_property": ["r²SCAN single point with electric field gradients (10 atoms, 2,916 k-points): 2.1 min on 4 vCPUs (Intel Xeon).", "r²SCAN single point with electric field gradients on a coarser k-mesh as a check (10 atoms, 1,372 k-points): 45 s on 4 vCPUs (Intel Xeon).", "r²SCAN single point (10 atoms, 9×9×9 k-mesh): 26 s on 4 vCPUs (Intel Xeon).", "Together these used 13 vCPU-minutes."]}}